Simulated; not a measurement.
{"formula": "Cr2P3TeO12", "space_group": "Cc", "property": "band gap and magnetic moments under pressure", "method": {"name": "r²SCAN+U (U = 1 eV on Cr), from cells of slightly less and more volume with the shape and atoms relaxed, at 0 K", "program": "dft", "known_error": "In our tests of r²SCAN on nine mostly stiff crystals without moments, the gap's dE/d ln V was on average 1.0 eV from the measured one and its dE/dP 7 meV per GPa, though a soft crystal's error per GPa can be many times that, and those tests say nothing of a magnet's slopes."}, "notes": ["The slopes leave out spin–orbit coupling, which can change them.", "The remaining notes are on the crystal's structure and ground state.", "In our tests on oxides, the gap in r²SCAN with a U missed measured ones by 0.5 eV on average, and was about as often too wide as too narrow.", "With spin–orbit coupling a gap in r²SCAN+U is usually too narrow, so it needn't be nearer the real one than the gap without.", "r²SCAN+U can choose the wrong magnetic order, or give one to a crystal that really has none."], "caution": "Some of these results are doubtful; see the notes after them.", "structure": {"cell": {"a": 14.691, "b": 8.459, "c": 8.726, "beta": 122.79}, "sites": [["Cr", "4a", 0, 0.2469, 0], ["Cr", "4a", 0.2047, 0.2514, 0.6169], ["P", "4a", 0.1018, 0.4592, 0.8013], ["P", "4a", 0.2405, 0.115, 0.2896], ["P", "4a", 0.462, 0.3851, 0.8219], ["Te", "4a", 0.3608, 0.2348, 0.0747], ["O", "4a", 0.0128, 0.3423, 0.7962], ["O", "4a", 0.0342, 0.45, 0.1254], ["O", "4a", 0.0578, 0.181, 0.4963], ["O", "4a", 0.1476, 0.188, 0.1171], ["O", "4a", 0.1589, 0.45, 0.4772], ["O", "4a", 0.187, 0.3486, 0.8066], ["O", "4a", 0.2472, 0.1523, 0.4637], ["O", "4a", 0.2489, 0.0628, 0.7742], ["O", "4a", 0.3438, 0.1921, 0.3013], ["O", "4a", 0.3613, 0.3076, 0.8077], ["O", "4a", 0.4548, 0.4344, 0.3367], ["O", "4a", 0.4607, 0.3551, 0.6499]], "relaxed_in": "r²SCAN+U (U = 1 eV on Cr)", "starting_structure": "a calculated one from the Materials Project"}, "values": {"gap_slope_with_pressure_meV_per_GPa": -9.5, "gap_slope_with_log_volume_eV": 1.04, "least_direct_gap_slope_with_log_volume_eV": null, "log_moment_slope_with_log_volume": 0.12, "hydrostatic_bulk_modulus_GPa": 110}, "ground_state": {"method": "r²SCAN+U", "program": "dft", "energy_above_hull_meV_per_atom": 94, "band_gap_eV": 1.23, "band_gap_with_spin_orbit_eV": 1.05, "magnetic_order": "ferrimagnetic"}, "notes_on_the_results": {"notes": ["With 2% less and more volume (steps of 0.02 in ln V), and the shape and atoms relaxed, in the same magnetic order, the pressure changes by +2.42 and −1.98 GPa, which is a bulk modulus of 110 GPa. Each 1% of volume changes a by 0.25%, b by 0.34% and c by 0.35%, and the angles too.", "The r²SCAN+U gap changes by −24 meV when squeezed and by +18 meV when stretched, so dE/d ln V is 1.04 eV and dE/dP is −9.5 meV per GPa.", "The least direct gap changes by −31 meV when squeezed and by +48 meV when stretched. Those make no single slope. The squeezed side alone gives a dE/d ln V of 1.55 eV and the stretched side 2.41, and neither counts as a result.", "The integral of the spin density's size, which is 0.40 μB per atom, changes by −0.23% when squeezed and by +0.23% when stretched, so d ln m/d ln V is 0.12. The net moment doesn't change.", "Its elastic constants didn't settle whether the structure is mechanically stable, and these results are for it with its symmetry kept.", "The remaining notes are on the crystal's structure and ground state.", "The crystal's relaxation began in space group R-3c with 36 atoms in the primitive cell, and didn't keep that symmetry.", "The ground state's band edges weren't searched for again with spin–orbit coupling, so its gap with that may be too wide."]}, "run_times": {"this_property": ["r²SCAN+U relaxation in a fixed cell, 9 runs (36 atoms, 100 k-points, spin-polarised): from 2.0 min (1 step) to 9.2 min (8 steps) on 16 vCPUs, summing to 51 min.", "r²SCAN+U single point with band energies, 3 runs (36 atoms, 100 k-points, bands at 34 k-points, spin-polarised): 60 s to 2.1 min each on 16 vCPUs, summing to 5.0 min.", "Together these used 15 vCPU-hours."]}}